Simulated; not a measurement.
{"formula": "Ru4GaAl3", "space_group": "Pmmm", "property": "Mössbauer parameters", "of": {"nucleus": "99Ru"}, "method": {"name": "r²SCAN", "program": "dft", "known_error": "In our tests its isomer shifts missed 11 measured ones by 0.06 mm/s on average, of a range of 1.9."}, "notes": ["The parameters are for atoms at rest. Velocities are for the γ ray of 89.4 keV. The coupling is eQVzz, for the excited level's tabulated quadrupole moment Q of +231 mb (Stone, IAEA, INDC(NDS)-0833, 2021). A site's number counts its element's sites in the structure's order.", "The isomer shift is against Ru metal, from the density at the nucleus by a straight line that is fitted to the measured shifts of 11 sites. Four of those are complex ions, which we calculated in salts of our own choice. We haven't compared this nucleus's calculated couplings with measured ones."], "structure": {"cell": {"a": 2.986, "b": 4.221, "c": 8.446}, "sites": [["Ru", "1a", 0, 0, 0], ["Ru", "1c", 0, 0, 0.5], ["Ru", "2r", 0, 0.5, 0.2493], ["Ga", "1f", 0.5, 0.5, 0], ["Al", "1h", 0.5, 0.5, 0.5], ["Al", "2s", 0.5, 0, 0.2525]], "relaxed_in": "r²SCAN", "starting_structure": "a calculated one from the Alexandria database"}, "values": {"sites": {"Ru1": {"isomer_shift_mm_per_s": -0.47, "quadrupole_coupling_mm_per_s": -0.12, "Vzz_1e21_V_per_m2": -1.5, "asymmetry": 0.6, "Vzz_axis": "along c"}, "Ru2": {"isomer_shift_mm_per_s": -0.39, "quadrupole_coupling_mm_per_s": 0.03}, "Ru3": {"isomer_shift_mm_per_s": -0.43, "quadrupole_coupling_mm_per_s": -0.06, "Vzz_1e21_V_per_m2": -0.79, "asymmetry": 0.79, "Vzz_axis": "along b"}}, "mean_isomer_shift_mm_per_s": -0.43}, "ground_state": {"method": "r²SCAN", "program": "dft", "energy_above_hull_meV_per_atom": 1, "magnetic_order": "none"}, "notes_on_the_results": {"notes": ["At Ru1, a coarser mesh of k-points changes the quadrupole coupling by 0.01 mm/s.", "At Ru2, a coarser mesh of k-points changes the quadrupole coupling by 0.01 mm/s.", "So its gradient, in 10²¹ V/m², isn't given as a value: Vzz = +0.45 along b and η = 0.55.", "By Löwdin's projections, Ru1's d orbitals hold 7.55 electrons, and dxy + dx²−y² − (dxz + dyz)/2 − dz² is −0.07, with z along the axis of Vzz; Ru2's d orbitals hold 7.61 electrons, and dxy + dx²−y² − (dxz + dyz)/2 − dz² is +0.01, with z along the axis of Vzz; Ru3's d orbitals hold 7.58 electrons, and dxy + dx²−y² − (dxz + dyz)/2 − dz² is −0.04, with z along the axis of Vzz. These counts move charge from anions to cations, so they compare only between sites with like neighbours, and to about 0.03 electron. A positive imbalance makes Vzz more positive, but uneven p orbitals, which aren't counted, often outweigh it."]}, "run_times": {"this_property": ["r²SCAN single point with electric field gradients, 2 runs (8 atoms): 10 s (1,728 k-points) and 23 s (3,640 k-points) on 16 vCPUs (AMD EPYC).", "r²SCAN single point (8 atoms, 840 k-points): 18 s on 4 vCPUs (AMD EPYC).", "Together these used 10 vCPU-minutes."]}}